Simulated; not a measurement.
{"formula": "SrLa2ZrO6", "space_group": "R3", "property": "infrared spectrum", "method": {"name": "r²SCAN, from the harmonic vibrations at Γ and the Born charges", "program": "dft", "known_error": "In our tests of r²SCAN on 200 measured infrared and Raman lines of 41 crystals, half of the frequencies were within 1.6% and nine in ten within 7%, soft ones worst, but no intensity was compared with a measurement."}, "notes": ["By symmetry, the optical modes are 9A + 9E, seen in both Raman and infrared spectra.", "Only a few kinds of bond are examined in naming a mode's motion, so it may also stretch others.", "The lines are at their harmonic, transverse frequencies. Stability away from Γ wasn't calculated. Intensities are areas, averaged over directions and for a mole of the formula as it's written. A relative one has the largest as 100. Brackets give the direction of the field that is absorbed. Only the main shares of the kinetic energy are given.", "The remaining notes are on the crystal's structure and ground state.", "The gap in r²SCAN is typically 20 to 30% too narrow, by our tests."], "values": {"infrared_active_lines": 18, "strongest_line_cm-1": 312, "its_intensity_km_per_mol": 4057, "total_intensity_km_per_mol": 9819, "highest_polar_longitudinal_frequency_cm-1": 625, "lines": [{"frequency_cm-1": 113, "symmetry": "A (∥ c)", "relative_intensity": 0, "raman_active": true, "kinetic_energy": "La 76%"}, {"frequency_cm-1": 138, "symmetry": "E (⊥ c)", "relative_intensity": 0, "raman_active": true, "kinetic_energy": "La 87%"}, {"frequency_cm-1": 153, "symmetry": "A (∥ c)", "relative_intensity": 2, "raman_active": true, "kinetic_energy": "Sr 52%, La 40%"}, {"frequency_cm-1": 162, "symmetry": "E (⊥ c)", "relative_intensity": 5, "raman_active": true, "kinetic_energy": "Sr 47%, La 35%"}, {"frequency_cm-1": 184, "symmetry": "A (∥ c)", "relative_intensity": 24, "raman_active": true, "kinetic_energy": "O 41%, La 28%, Sr 22%"}, {"frequency_cm-1": 195, "symmetry": "E (⊥ c)", "relative_intensity": 26, "raman_active": true, "kinetic_energy": "O 37%, Sr 31%, Zr 19%"}, {"frequency_cm-1": 226, "symmetry": "E (⊥ c)", "relative_intensity": 0, "raman_active": true, "kinetic_energy": "O 87%"}, {"frequency_cm-1": 267, "symmetry": "E (⊥ c)", "relative_intensity": 13, "raman_active": true, "kinetic_energy": "O 74%, Zr 20%", "motion": "bends ZrO₆ groups"}, {"frequency_cm-1": 277, "symmetry": "A (∥ c)", "relative_intensity": 12, "raman_active": true, "kinetic_energy": "O 69%, Zr 25%", "motion": "bends ZrO₆ groups"}, {"frequency_cm-1": 305, "symmetry": "A (∥ c)", "relative_intensity": 9, "raman_active": true, "kinetic_energy": "O 72%, Zr 27%", "motion": "bends ZrO₆ groups"}, {"frequency_cm-1": 312, "symmetry": "E (⊥ c)", "relative_intensity": 100, "raman_active": true, "kinetic_energy": "O 75%, Zr 21%", "motion": "stretches La–O"}, {"frequency_cm-1": 318, "symmetry": "A (∥ c)", "relative_intensity": 7, "raman_active": true, "kinetic_energy": "O 97%", "motion": "turns ZrO₆ groups"}, {"frequency_cm-1": 379, "symmetry": "E (⊥ c)", "relative_intensity": 14, "raman_active": true, "kinetic_energy": "O 99%", "motion": "bends ZrO₆ groups"}, {"frequency_cm-1": 409, "symmetry": "A (∥ c)", "relative_intensity": 15, "raman_active": true, "kinetic_energy": "O 96%", "motion": "stretches Zr–O antisymmetrically"}, {"frequency_cm-1": 433, "symmetry": "E (⊥ c)", "relative_intensity": 6, "raman_active": true, "kinetic_energy": "O 96%", "motion": "stretches Zr–O antisymmetrically"}, {"frequency_cm-1": 448, "symmetry": "E (⊥ c)", "relative_intensity": 8, "raman_active": true, "kinetic_energy": "O 98%", "motion": "stretches Zr–O antisymmetrically"}, {"frequency_cm-1": 525, "symmetry": "A (∥ c)", "relative_intensity": 0, "raman_active": true, "kinetic_energy": "O 100%", "motion": "bends ZrO₆ groups"}, {"frequency_cm-1": 622, "symmetry": "A (∥ c)", "relative_intensity": 0, "raman_active": true, "kinetic_energy": "O 100%", "motion": "stretches Zr–O symmetrically"}]}, "structure": {"cell": {"a": 6.034, "c": 15.243}, "sites": [["Sr", "3a", 0, 0, 0], ["La", "3a", 0, 0, 0.2278], ["La", "3a", 0, 0, 0.7289], ["Zr", "3a", 0, 0, 0.5096], ["O", "9b", 0.0511, 0.3382, 0.1136], ["O", "9b", 0.0652, 0.6646, 0.271]], "relaxed_in": "r²SCAN", "starting_structure": "a calculated one from the Alexandria database"}, "ground_state": {"method": "r²SCAN", "program": "dft", "energy_above_hull_meV_per_atom": 67, "magnetic_order": "none"}, "notes_on_the_results": {"notes": ["The Born charges, as means over directions and each element's atoms, are 2.59 for Sr, 4.13 for La, 4.87 for Zr and −2.62 for O. A line's dipole needn't follow from the mean Born charges, since their principal values run from −3.62 to −1.65 for O."]}, "run_times": {"this_property": ["r²SCAN DFPT Γ-point phonons, permittivity and Born charges with their ground state (10 atoms, 4×4×4 k-mesh, further k-points of its own for the field's response): 33 s on 16 vCPUs (Intel Xeon)."]}}